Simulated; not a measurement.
{"formula": "AgAuCd2", "space_group": "Fm-3m", "property": "electron–phonon coupling and superconductivity", "method": {"name": "An attempt at harmonic phonons and their coupling to the electrons by linear response in PBEsol, with spin–orbit coupling", "program": "dft", "known_error": "In our tests on 11 heavy superconductors it gave 0.4 to 3.4 times the measured transition temperatures, and typically 0.8 times."}, "notes": ["The second relaxation has no spin–orbit coupling.", "It's in PBEsol since we don't run r²SCAN's linear response with spin–orbit coupling."], "structure": {"cell": {"a": 6.691}, "sites": [["Ag", "4a", 0, 0, 0], ["Au", "4b", 0.5, 0.5, 0.5], ["Cd", "8c", 0.25, 0.25, 0.25]], "relaxed_in": "r²SCAN", "starting_structure": "a measured one from the Crystallography Open Database"}, "values": {"electron_phonon_coupling_lambda": null, "superconducting_temperature_K": null}, "ground_state": {"method": "r²SCAN", "program": "dft", "energy_above_hull_meV_per_atom": 3, "magnetic_order": "none"}, "notes_on_the_results": {"notes": ["No value is given. In PBEsol it has an imaginary harmonic phonon, of 2.4i meV at q = (0.67, 0.67, 0) in the reciprocal axes of the cell that is given. The crystal may distort, or be held by its atoms' own motion, or the functional may be wrong. A mode this small can also come from too few k-points. In that phonon, Cd has 43% of the atoms' mean square displacement, Ag 31% and Au 25%. Of the mean square motion between Cd and its nearest neighbours (Ag and Au), nearly all is across the bonds. For the linear response, the crystal was first relaxed again in PBEsol, where its volume is 3.1% smaller."]}, "run_times": {"this_property": ["PBEsol single point (4 atoms, 5×5×5 k-mesh): 5 s on 4 vCPUs (Intel Xeon).", "PBEsol relaxation, 2 runs (4 atoms): 6 s (8×8×8 k-mesh, 4 steps) and 11 s (14×14×14 k-mesh, 5 steps) on 4 vCPUs (Intel Xeon).", "PBEsol+SOC DFPT electron–phonon coupling with its ground state, Boltzmann resistivity and Eliashberg equations, completed despite an imaginary phonon (4 atoms, 9×9×9 k-mesh, 3×3×3 q-mesh, 22×22×22 fine k- and q-mesh): 23 min on 60 vCPUs (Intel Xeon).", "Together these used 23 vCPU-hours."]}}